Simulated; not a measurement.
{"formula": "RbLiSeCl6", "space_group": "P312", "property": "spin–orbit splittings at the band edges", "method": {"name": "r²SCAN with spin–orbit coupling", "program": "dft", "known_error": "In our tests on 11 semiconductors with no atom heavier than tellurium, r²SCAN's split-off energies were typically 5% under the measured ones (in Carrier and Wei, arXiv:cond-mat/0403409), while its gaps are usually too narrow, and its spin splittings have had only one test against measurement (Sakano et al., arXiv:1205.3005)."}, "notes": ["The bands, and so the gap, were made self-consistent with spin–orbit coupling, with no atom moved.", "Coordinates of k are in the reciprocal axes of the conventional cell.", "The remaining notes are on the crystal's structure and ground state.", "The gap of a halide in r²SCAN+rVV10 is typically 25 to 35% too narrow, by our tests."], "structure": {"cell": {"a": 6.397, "c": 7.25}, "sites": [["Rb", "1a", 0, 0, 0], ["Li", "1d", "1/3", "2/3", 0.5], ["Se", "1f", "2/3", "1/3", 0.5], ["Cl", "6l", 0.3725, 0.0129, 0.6929]], "relaxed_in": "r²SCAN+rVV10", "starting_structure": "a calculated one from the Alexandria database"}, "values": {"r²SCAN_gap_without_the_coupling_eV": 3.28, "r²SCAN_gap_with_the_coupling_eV": 3.13, "valence_top_at": "near k = (0.17, 0.17, 0.5)", "conduction_bottom_at": "near k = (0.33, 0.33, 0.25)", "valence_spin_splitting_meV": 23, "conduction_spin_splitting_meV": 210}, "ground_state": {"method": "r²SCAN+rVV10", "program": "dft", "energy_above_hull_meV_per_atom": 68, "magnetic_order": "none"}, "notes_on_the_results": {"notes": ["Without the coupling, neither edge is a threefold level that lies clear of the other bands, so no split-off energy is given.", "Spins at the valence edge: the band's two branches lie 23 meV apart. The edge is a valley away from the k-points at which time reversal makes them meet, so it has no linear coefficient. Of such points the band comes nearest to the edge at M, 28 meV lower, near which its branches part by 2αk, with α of 0.08 eV Å along [0 1 0], under 0.05 along [2 1 0], and next to nothing at right angles to both.", "Spins at the conduction edge: the band's two branches lie 213 meV apart, with their spins along [0 0 1]. The edge is a valley away from the k-points at which time reversal makes them meet, so it has no linear coefficient. Of such points the band comes nearest to the edge at A, 87 meV higher, near which its branches part by 2αk, with α of 0.20 eV Å across [0 0 1] and 0.10 along it."]}, "run_times": {"this_property": ["r²SCAN single point, 2 runs (9 atoms): 14 s (4×4×4 k-mesh) and 17 s (180 k-points) on 4 vCPUs (Intel Xeon).", "r²SCAN single point with band energies, 3 runs (9 atoms, 4×4×4 k-mesh): from 20 s (bands at 25 k-points) to 29 s (bands at 56 k-points) on 4 vCPUs (Intel Xeon), summing to 69 s.", "r²SCAN+SOC single point with band energies (9 atoms, 4×4×4 k-mesh, with a search for the band edges over many further k-points): 20 s on 16 vCPUs (Intel Xeon).", "Together these used 12 vCPU-minutes."]}}